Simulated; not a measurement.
{"formula": "C28H26N4O4", "space_group": "P-1", "property": "Bader charges", "method": {"name": "r²SCAN+rVV10, with Bader's analysis of the density", "program": "our DFT code", "known_error": "In our tests on over 100 crystals, our DFT code's and VASP's mean charges of an element differed by 0.01 e in the median, and by about 0.3 e at most, in perchlorates, where our DFT code's match a calculation with all the electrons."}, "notes": ["Sites are numbered by element in the order of the structure's list, and are given only where an element's atoms differ by 0.05 e or more.", "A Bader charge is not an oxidation state: in a salt it's usually smaller, and in an alloy it also counts how the atoms share the space.", "Our own script averages the atoms' charges, and gives any maximum of the density on a bond between two like atoms of a non-metal or metalloid to those atoms.", "The remaining notes are on the crystal's structure and ground state.", "In a crystal of molecules, the gap in r²SCAN+rVV10 was typically 35 to 45% narrower than by G₀W₀ in our tests."], "structure": {"cell": {"a": 5.319, "b": 9.305, "c": 12.34, "alpha": 81.74, "beta": 89.05, "gamma": 77.54}, "sites": [["C", "2i", 0.0256, 0.1143, 0.2741], ["C", "2i", 0.0617, 0.6625, 0.8395], ["C", "2i", 0.0825, 0.664, 0.2258], ["C", "2i", 0.0942, 0.5971, 0.3345], ["C", "2i", 0.2088, 0.8522, 0.6728], ["C", "2i", 0.2313, 0.8319, 0.0717], ["C", "2i", 0.2506, 0.7554, 0.1877], ["C", "2i", 0.2736, 0.6214, 0.4065], ["C", "2i", 0.2722, 0.9633, 0.5885], ["C", "2i", 0.2969, 0.6177, 0.7899], ["C", "2i", 0.372, 0.7135, 0.7056], ["C", "2i", 0.4344, 0.7764, 0.26], ["C", "2i", 0.4455, 0.7103, 0.3687], ["C", "2i", 0.4709, 0.7898, 0.0053], ["H", "2i", 0.0384, 0.4736, 0.6376], ["H", "2i", -0.0034, 0.5925, 0.9074], ["H", "2i", 0.0607, 0.3527, 0.8299], ["H", "2i", 0.0718, 0.8061, 0.0286], ["H", "2i", 0.1586, 0.0087, 0.2982], ["H", "2i", 0.131, 0.0683, 0.5683], ["H", "2i", 0.1889, 0.9528, 0.0684], ["H", "2i", 0.2816, 0.5708, 0.4916], ["H", "2i", 0.3645, 0.1563, 0.129], ["H", "2i", 0.4168, 0.5097, 0.819], ["H", "2i", 0.4141, 0.2705, 0.5755], ["H", "2i", 0.4317, 0.1539, 0.7692], ["H", "2i", 0.4449, 0.3162, 0.3343], ["O", "2i", 0.3551, 0.3179, 0.9673], ["O", "2i", 0.4697, 0.8813, 0.9127], ["N", "2i", 0.0974, 0.2061, 0.1923], ["N", "2i", 0.4888, 0.9406, 0.5389]], "relaxed_in": "r²SCAN+rVV10", "starting_structure": "a measured one from the Crystallography Open Database"}, "values": {"mean_charges_e": {"C": 0.22, "H": 0.12, "O": -1.25, "N": -1.08}, "charges_of_unlike_sites_e": {"C1": 0.56, "C2": 0.53, "C3": -0.05, "C4": -0.05, "C5": 0.0, "C6": 0.0, "C7": -0.02, "C8": -0.06, "C9": 0.68, "C10": -0.01, "C11": -0.03, "C12": -0.06, "C13": -0.05, "C14": 1.68, "H1": 0.04, "H2": 0.11, "H3": 0.09, "H4": 0.06, "H5": 0.09, "H6": 0.08, "H7": 0.06, "H8": 0.04, "H9": 0.63, "H10": 0.12, "H11": 0.06, "H12": 0.05, "H13": 0.1, "N1": -1.34, "N2": -0.83}, "mean_basin_volumes_Å3": {"C": 10.3, "H": 6.0, "O": 17.7, "N": 14.9}}, "ground_state": {"method": "r²SCAN+rVV10", "program": "our DFT code", "energy_above_hull_meV_per_atom": 207, "magnetic_order": "none"}, "notes_on_the_results": {"notes": ["The basins leave out 3% of the cell, where the density is under 0.001 electrons per bohr³.", "The remaining notes are on the crystal's structure and ground state.", "Its volume ends 6% smaller than in the measured structure from which it began. The calculation leaves out thermal and zero-point expansion."]}, "run_times": {"this_property": ["Our DFT code, r²SCAN+rVV10 single point with Bader charges (62 atoms, 80 k-points): 38 s on 16 vCPUs (AMD EPYC)."]}}